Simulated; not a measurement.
{"formula": "Zr2GaSb", "space_group": "P2_1/m", "property": "orbital make-up of the electronic states", "method": {"name": "r²SCAN, with Löwdin's projections of the states", "program": "our DFT code", "known_error": "In our tests on 61 crystals, our DFT code and VASP agreed within 0.05 eV on a centre and 1 point on a share nine times in ten, but another choice of orbitals often changes a share by 10 to 60% of itself, and typically moves a centre by 0.1 eV, or by 0.3 for an early metal's d and 0.7 for a metal's p."}, "notes": ["Our DFT code projects the states on free atoms' orbitals, made orthogonal by Löwdin's method, and our own script averages over energy, so counts and shares are approximate.", "A shell's centre is the mean energy of the middle 80% of its filled states, over all its element's atoms, and its marks are the means around their 10% and 90% points. Its count includes its share of the bonds, so a formally empty shell has one too.", "Energies are from the Fermi level, and states are counted down to −17 eV. A shell may have gaps between its marks, so its centre is a mean and needn't be a level. Weight in a distant band can pull a mark far out, and the centre too.", "Densities of states are of both spins, and are converged to about 5%, except beside narrow peaks and in dips. Those at the Fermi level are averaged over about 0.1 eV, so beside a steep edge they take in its tail.", "The rest of the states lies in shells that aren't named, such as most elements' outer s, or in no orbital, as between the atoms. Most metals' empty p shells aren't projected on, so their neighbours' counts and shares take in part of that weight.", "These states are calculated without spin–orbit coupling, which would split Sb 5p."], "values": {"filled_shells": {"Zr 4d": {"electrons_per_atom": 3.2, "centre_eV": -2.21, "lower_mark_eV": -6.0, "upper_mark_eV": -0.5}, "Ga 4s": {"electrons_per_atom": 1.2, "centre_eV": -6.92, "lower_mark_eV": -9.7, "upper_mark_eV": -3.6}, "Ga 4p": {"electrons_per_atom": 2.3, "centre_eV": -3.12, "lower_mark_eV": -7.9, "upper_mark_eV": -1.3}, "Sb 5s": {"electrons_per_atom": 1.4, "centre_eV": -10.77, "lower_mark_eV": -11.7, "upper_mark_eV": -7.1}, "Sb 5p": {"electrons_per_atom": 3.4, "centre_eV": -4.17, "lower_mark_eV": -6.9, "upper_mark_eV": -2.4}}, "states_at_the_fermi_level_per_eV_per_atom": 0.34, "mean_states_per_eV_per_atom_in_ranges_from_the_fermi_level": {"−1.5 to 0 eV": 0.5, "−0.3 to 0 eV": 0.37, "0 to 0.3 eV": 0.36, "0 to 1.5 eV": 0.61}, "shares_at_the_fermi_level_percent": {"Zr 4d": 81, "Ga 4p": 7, "Sb 5p": 6, "Ga 4s": 1, "Sb 5s": 1, "the rest": 5}, "states_at_the_fermi_level_per_eV_per_atom_of_its_element": {"Zr 4d": 0.56, "Ga 4s": 0.01, "Ga 4p": 0.099, "Sb 5s": 0.008, "Sb 5p": 0.085}}, "structure": {"cell": {"a": 5.636, "b": 4.019, "c": 7.915, "beta": 110.94}, "sites": [["Zr", "2e", 0.1997, 0.25, 0.421], ["Zr", "2e", 0.7271, 0.25, 0.9369], ["Ga", "2e", 0.1025, 0.25, 0.7983], ["Sb", "2e", 0.6197, 0.25, 0.2917]], "relaxed_in": "r²SCAN", "starting_structure": "a calculated one from the Alexandria database"}, "ground_state": {"method": "r²SCAN", "program": "our DFT code", "energy_above_hull_meV_per_atom": 103, "magnetic_order": "none"}, "notes_on_the_results": {"notes": ["Within 1.5 eV of the Fermi level the density of states, per eV and atom and averaged over about 0.1 eV, is highest (0.84) at the lower end of that range. Within 1.5 eV of the Fermi level it is lowest (0.32) at +0.05 eV."]}, "run_times": {"this_property": ["Our DFT code, r²SCAN single point with density of states (8 atoms, 315 k-points, 1,872-point k-mesh for the density of states): 72 s on 16 vCPUs (Intel Xeon)."]}}